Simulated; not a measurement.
{"formula": "Dy2O2Te", "space_group": "I4/mmm", "property": "Bader charges", "method": {"name": "r²SCAN, with Bader's analysis of the density", "program": "our DFT code", "known_error": "In our tests on ten compounds of lanthanides with 4f in the core, our DFT code's charge on the lanthanide was 0.03 to 0.08 e higher than VASP's, and no other element's differed by more."}, "notes": ["A Bader charge is not an oxidation state: in a salt it's usually smaller, and in an alloy it also counts how the atoms share the space.", "Our own script averages the atoms' charges, and gives any maximum of the density on a bond between two like atoms of a non-metal or metalloid to those atoms.", "The values leave out spin–orbit coupling.", "The remaining notes are on the crystal's structure and ground state.", "A real form can lie above another if it is made at high pressure or temperature. DFT can also misrank two forms, as r²SCAN puts rutile above anatase, and hcp Co above bcc.", "Dy is calculated as trivalent, with its 4f electrons held in the core, so their moment and levels are left out. Its PAW file is pslibrary's, regenerated with an added f projector that was set by agreement with VASP.", "The gap in r²SCAN is typically 20 to 30% too narrow, by our tests.", "The ground state's values with spin–orbit coupling are our DFT code's without it, plus the changes that VASP finds in r²SCAN, since our DFT code can't add it with our PAW files that hold 4f electrons in the core."], "caution": "The crystal's structure or ground state is in some doubt; see the notes after the results.", "values": {"mean_charges_e": {"Dy": 2.08, "O": -1.4, "Te": -1.35}, "mean_basin_volumes_Å3": {"Dy": 14.9, "O": 12.6, "Te": 40.0}}, "structure": {"cell": {"a": 3.911, "c": 12.439}, "sites": [["Dy", "4e", 0, 0, 0.3372], ["O", "4d", 0, 0.5, 0.25], ["Te", "2a", 0, 0, 0]], "relaxed_in": "r²SCAN", "starting_structure": "a measured one from the Crystallography Open Database"}, "ground_state": {"method": "r²SCAN", "program": "our DFT code", "energy_above_hull_meV_per_atom": 8, "magnetic_order_without_4f_moments": "none"}, "notes_on_the_results": {"notes": ["The remaining notes are on the crystal's structure and ground state.", "The crystal lies 8 meV per atom above another structure of this formula, one from our own calculations in space group Pnma."]}, "run_times": {"this_property": ["Our DFT code, r²SCAN single point with Bader charges (5 atoms, 400 k-points): 7 s on 4 vCPUs (AMD EPYC)."]}}